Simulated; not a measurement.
{"material": "A free film of monoclinic (P2₁/c) ZrO2 with (111) faces, 5 layers of cations thick, at its crystal's own lattice, with 3 × (H2O taken up) on each face of the cell", "series": ["A free film of monoclinic (P2₁/c) ZrO2 with (111) faces, 5 layers of cations thick, at its crystal's own lattice, with both faces ended alike. What changes is the ending.", "A free film of a compound in the phase monoclinic (P2₁/c) with (111) faces, 5 layers of cations thick, at its crystal's own lattice, with 3 × (H2O taken up) on each face of the cell. What changes is the compound.", "A free film of ZrO2 with faces that come from the fluorite cube's {111}, 5 layers of cations thick, at its crystal's own lattice, with 3 × (H2O taken up) on each face of the cell. What changes is the phase and its face.", "A free film of monoclinic (P2₁/c) ZrO2 with (111) faces, 5 layers of cations thick, at its crystal's own lattice, with n × (H2O taken up) on each face of the cell. What changes is the number n."], "method": "Plane-wave PAW DFT in VASP 6.6.1, with static nuclei and a 600 eV cutoff, on a neutral periodic film of Zr20O46H12 with 14 Å of vacuum and a dipole correction. It was cut from the crystal's r²SCAN+rVV10 structure (indexed on a cell of 5.130, 5.234 and 5.291 Å at 90.0°, 99.1° and 90.0°), with a face of 7.328 × 7.442 Å at 115.0°. Energies are on a 1×2 k-mesh that is shifted off Γ. Levels are on a 2×2 one with Γ, which can miss a band's edge, and so are HSE06's energies, as differences from r²SCAN+rVV10's. One-shot HSE06 is HSE06's energy and levels on r²SCAN+rVV10's orbitals, without self-consistency. There is no vibrational energy, substrate or electrode. The learned potential PET-MAD, with an electrostatic term of ours, relaxed 633 arrangements of a face on 1 cut of the crystal, with the inside held, and then 48 whole films. With its steps, r²SCAN+rVV10 relaxed 3 structures, and this is the lowest that keeps the phase. The others ended +0.17 and +0.27 eV from it. No larger cell was searched, and no other phase unless the film fell into it. Every atom was free, with no symmetry. The other functionals' values are single points on that structure and on its crystal's. By our own marks, a film keeps its phase if at most a twentieth of its middle layers' bonds break, as few are new, and as vectors they lie within 0.42 Å of the crystal's on average. A bond that moves by over 1.2 Å counts as broken.", "known_errors": ["r²SCAN+rVV10's adsorption energies of water, with no vibrations, against 10 heats measured on oxides' powders: 39% off on average (our mark is 25%), and 10 are too large in size; the changes between them are 59% off (mark 50%), and 26 of 33 go the right way. This missed our marks.", "r²SCAN+rVV10's adsorption energies of water and ammonia, with no vibrations, against 6 from thermal desorption off single faces of TiO2 and MgO: 24% off on average (our mark is 25%), and 5 are too large in size; the changes between them are 40% off (mark 50%), and 6 of 6 go the right way. This met our marks.", "r²SCAN+rVV10's surface energies with water, against 7 measured on powders: 62% off on average (our mark is 25%), and 0 are too large in size; the changes between them are 92% off (mark 50%), and 13 of 17 go the right way. This missed our marks.", "The crystals' ionisation energies in HSE06, one-shot or self-consistent, against 9 from photoemission on oxides and GaN: 7% off on average (our mark is 10%), and 3 are too large in size; the changes between them are 71% off (mark 50%), and 24 of 27 go the right way. This missed our marks.", "A search with twice the effort, from another seed, found a lower form, by over 0.02 J/m², in 3 of 34 films with an ending or moved ions that keep their phase. The largest gain was 0.09 J/m², or 8% of their mean surface energy.", "The records give the forms so found, but a film with no such start may have missed as much.", "With hydrogen on the faces, the levels depend on which of several nearly tied arrangements is lowest. In 33 of our first 94 watered films with several forms, those within 0.1 eV of each other differed by over 0.5 eV in the vacuum's step, and by up to 1.9 eV, or 30% of an ionisation energy.", "In PBEsol, Quantum ESPRESSO's energies for each area differ from VASP's by 1.1% on average, in 82 of our bare films.", "On average over the 319 of our bare ZrO2 films that had both, one-shot HSE06 differs from self-consistent HSE06 by 0.2% in the energy for each area, +0.05 eV (+0.6%) in the ionisation energy and +0.12 eV (+2.4%) in the gap."], "thickness_at_the_crystal's_density_nm": 1.42, "r²SCAN+rVV10_phase": "Of the 56 bonds that its middle has as cut, it has broken 0, and it has made 0 new. As vectors they lie 0.05 Å from the crystal's. The coordination there is 6.7. So it keeps its phase.", "energies": {"about": "The film's energy over that of its crystal and the gases, for the area of its two faces, so it's their mean. The cell takes up 6 H2O, as free molecules at 0 K.", "surface_energy_J_per_m2": {"r²SCAN+rVV10": 0.112, "r²SCAN": 0.032, "PBEsol": -0.02, "LDA": -0.195, "one-shot HSE06": 0.092}, "the_compound's_usual_phase": "monoclinic (P2₁/c)", "the_film's_energy_over_that_phase's_crystal_and_the_gases_meV_per_cation": {"r²SCAN+rVV10": 34.6, "r²SCAN": 10.0, "PBEsol": -6.3, "LDA": -60.3, "one-shot HSE06": 28.3}, "coverage": "6.07 × (H2O taken up) per nm²", "energy_of_the_change_from_the_bare_film_eV": {"for": "each (H2O taken up)", "r²SCAN+rVV10": -1.492, "r²SCAN": -1.345, "PBEsol": -1.34, "LDA": -1.763, "one-shot HSE06": -1.183, "methods_agree_on_the_sign": "yes"}}, "r²SCAN+rVV10_stress": {"about": "The film's stress beyond its crystal's, as the mean of its two faces. It's positive where a face would shrink, and x is along the cell's first axis.", "surface_stress_N_per_m": {"xx": 1.76, "yy": -0.35, "xy": -0.65}}, "levels_eV": {"the_top's_vacuum_over_the_bottom's": {"r²SCAN+rVV10": 0.0, "r²SCAN": 0.0, "PBEsol": 0.0, "LDA": 0.0}, "about_the_edges": "Against the vacuum beside each face. The film's own edges are its last filled and first empty levels, wherever in the film they lie. The crystal's edges are those of the bulk, placed by the mean potential at the middle layers' cations, so they leave out surface states and confinement.", "the_film's_own_edges": {"r²SCAN+rVV10": {"top": {"ionisation_energy": 6.76, "electron_affinity": 2.44}, "bottom": {"ionisation_energy": 6.76, "electron_affinity": 2.44}, "gap": 4.32}, "one-shot HSE06": {"top": {"ionisation_energy": 7.49, "electron_affinity": 2.0}, "bottom": {"ionisation_energy": 7.49, "electron_affinity": 2.0}, "gap": 5.49}}, "the_crystal's_edges": {"r²SCAN+rVV10": {"top": {"ionisation_energy": 6.74, "electron_affinity": 2.59}, "bottom": {"ionisation_energy": 6.74, "electron_affinity": 2.59}, "gap": 4.15}, "one-shot HSE06": {"top": {"ionisation_energy": 7.47, "electron_affinity": 2.16}, "bottom": {"ionisation_energy": 7.47, "electron_affinity": 2.16}, "gap": 5.31}}, "change_in_the_crystal's_ionisation_energy_from_the_bare_film_as_the_faces'_mean": {"r²SCAN+rVV10": -0.46, "one-shot HSE06": -0.46, "methods_agree_on_the_sign": "yes"}}, "r²SCAN+rVV10_structure": {"about": "Coordinations are Hoppe's effective ones, with their weighted bond lengths. An anion's charge is Bader's, with its hydrogens'. A face's anions are those down to 1.2 Å under its outer layer of cations.", "space_group_within_0.05_A": "P-1", "its_cut_leaves_two_like_faces": true, "the_crystal": {"coordination": 6.7, "bond_A": 2.143, "bader_charge_e": 2.67, "anions": ["4 O on 3 cations at 2.10 Å, -1.31 e", "4 O on 4 cations at 2.21 Å, -1.36 e"]}, "layers_of_cations_from_the_top": {"coordination": [6.5, 6.6, 6.7, 6.6, 6.5], "bond_A": [2.141, 2.139, 2.141, 2.139, 2.141], "bader_charge_e": [2.68, 2.67, 2.67, 2.68, 2.68]}, "spacings_between_them_A": [2.851, 2.846, 2.846, 2.851], "their_changes_from_the_crystal's_percent": [0.4, 0.3, 0.3, 0.4], "each_face's_anions_and_any_foreign_ones_inside": {"top": ["4 O on 3 cations at 2.13 Å, -1.32 e", "2 O on 4 cations at 2.19 Å, -1.36 e", "2 OH on 1 cation at 2.11 Å, -0.68 e", "2 OH on 2 cations at 2.15 Å, -0.69 e", "1 OH2 on 1 cation at 2.35 Å, +0.02 e"], "bottom": ["4 O on 3 cations at 2.13 Å, -1.32 e", "2 O on 4 cations at 2.19 Å, -1.36 e", "2 OH on 1 cation at 2.11 Å, -0.68 e", "2 OH on 2 cations at 2.15 Å, -0.69 e", "1 OH2 on 1 cation at 2.35 Å, +0.01 e"]}, "cell_A": [[7.328, 0.0, 0.0], [-3.15, 6.743, 0.0], [0.0, 0.0, 30.2]], "fractional_positions": {"H": "0.0537 0.7498 0.7684; 0.7816 0.4030 0.7671; 0.2613 0.7296 0.7653; 0.5115 0.5966 0.7598; 0.4832 0.3088 0.7423; 0.5049 0.8462 0.7295; 0.0618 0.3102 0.2705; 0.0835 0.8473 0.2578; 0.0553 0.5597 0.2401; 0.3054 0.4267 0.2347; 0.7851 0.7531 0.2329; 0.5130 0.4064 0.2316", "O": "0.1964 0.8223 0.7627; 0.7303 0.4813 0.7501; 0.4119 0.6282 0.7448; 0.3504 0.2426 0.7277; 0.9905 0.3400 0.7160; 0.5443 0.9801 0.7147; 0.9451 0.8555 0.7040; 0.1791 0.6768 0.6729; 0.5799 0.5277 0.6666; 0.1373 0.1703 0.6573; 0.7637 0.2686 0.6492; 0.7099 0.9123 0.6312; 0.3503 0.0050 0.6262; 0.9009 0.6540 0.6179; 0.3018 0.5039 0.6127; 0.5360 0.3328 0.5767; 0.9424 0.1846 0.5711; 0.4871 0.8261 0.5631; 0.1436 0.9322 0.5548; 0.0607 0.5659 0.5394; 0.7151 0.6685 0.5315; 0.2634 0.3199 0.5232; 0.6650 0.1624 0.5171; 0.9017 0.9938 0.4829; 0.3032 0.8363 0.4768; 0.8516 0.4877 0.4686; 0.5059 0.5902 0.4606; 0.4231 0.2240 0.4452; 0.0795 0.3300 0.4370; 0.6242 0.9715 0.4289; 0.0306 0.8234 0.4233; 0.2648 0.6522 0.3873; 0.6658 0.5022 0.3821; 0.2164 0.1512 0.3739; 0.8566 0.2438 0.3688; 0.8031 0.8876 0.3508; 0.4294 0.9859 0.3427; 0.9868 0.6283 0.3334; 0.3876 0.4794 0.3271; 0.6216 0.3006 0.2960; 0.0224 0.1762 0.2853; 0.5763 0.8162 0.2841; 0.2163 0.9136 0.2724; 0.1549 0.5281 0.2552; 0.8364 0.6749 0.2499; 0.3703 0.3340 0.2373", "Zr": "0.2531 0.9793 0.6933; 0.8339 0.0655 0.6879; 0.2874 0.4576 0.6875; 0.8538 0.5295 0.6860; 0.6250 0.6453 0.6004; 0.1846 0.7152 0.5971; 0.6527 0.1186 0.5908; 0.2169 0.1904 0.5887; 0.9873 0.3085 0.5049; 0.5495 0.3777 0.5026; 0.0172 0.7784 0.4974; 0.5793 0.8477 0.4951; 0.3498 0.9658 0.4113; 0.9139 0.0375 0.4092; 0.3820 0.4410 0.4029; 0.9416 0.5109 0.3996; 0.7129 0.6266 0.3141; 0.2793 0.6986 0.3125; 0.7328 0.0907 0.3121; 0.3136 0.1770 0.3067"}}, "run_times": ["a crystal's r²SCAN+rVV10 relaxation in VASP, with steps from PET-MAD (12 atoms): 274 s on 16 vCPUs (AMD EPYC).", "a search of the faces with the learned potential PET-MAD, 5 runs (60 to 78 atoms): 219 to 675 s each on 16 vCPUs (AMD EPYC, Intel Xeon).", "a film's r²SCAN+rVV10 relaxation in VASP, with steps from PET-MAD, 4 runs (60 to 78 atoms): 709 to 1,366 s each on 16 vCPUs (AMD EPYC, Intel Xeon).", "relaxations with the learned potential PET-MAD, 2 runs (60 to 78 atoms): 36 to 60 s each on 8 vCPUs (AMD EPYC).", "a film's single points in VASP, in r²SCAN+rVV10, r²SCAN, PBEsol and the LDA, with Bader's charges by critic2, 2 runs (60 to 78 atoms): 962 to 1,797 s each on 16 vCPUs (AMD EPYC, Intel Xeon).", "a film's one-shot HSE06 single point in VASP, after one in r²SCAN+rVV10 (78 atoms): 1,297 s on 32 vCPUs (AMD EPYC).", "a crystal's single points in VASP, in r²SCAN+rVV10, r²SCAN, PBEsol and the LDA, with Bader's charges by critic2 (12 atoms): 274 s on 8 vCPUs (AMD EPYC).", "a crystal's one-shot HSE06 single point in VASP, after one in r²SCAN+rVV10, 2 runs (12 atoms): 165 to 197 s each on 8 vCPUs (AMD EPYC, Intel Xeon).", "a crystal's single points in VASP, in r²SCAN+rVV10, r²SCAN, PBEsol and the LDA, with Bader's charges by critic2 (12 atoms): 179 s on 16 vCPUs (AMD EPYC).", "a film's one-shot HSE06 single point in VASP, after one in r²SCAN+rVV10 (60 atoms): 1,140 s on 16 vCPUs (AMD EPYC).", "a molecule's r²SCAN+rVV10 relaxation in VASP, and its single points in the other functionals (3 atoms): 457 s on 16 vCPUs (AMD EPYC)."]}